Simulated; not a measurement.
{"material": "amorphous Hf₂Y₂O₇ on InP", "family": "amorphous insulators on silicon, germanium and other cubic channels", "design": {"channel": "InP", "host": "Hf", "guest": "Y", "share": 0.5, "nitrogen": 0}, "what": "one cell of amorphous Hf₂Y₂O₇", "formula": "Hf18Y18O63", "method": "Quenched from the melt with the learned potential PET-MAD, which also gave the vibrations, and relaxed with its cell in r²SCAN (our DFT code). The gap with vibrations is from one snapshot, so its difference from the gap at rest is noisy. A gap is at Γ. It passes over one filled level for every 20 anions, and up to as many empty ones that are spread over fewer than ten atoms. The optical permittivity is from r²SCAN in VASP.", "check_against_measurements": {"summary": "This method failed its check, against internal photoemission from one group on 12 channels and photoemission from seven groups on silicon. Between channels, a change in the insulator's conduction edge over the channel's valence edge was 0.68 eV off (root mean square), where 0.5 was allowed and predicting no change gives 0.70. A change of insulator was 0.69 eV off for electrons, against 0.64, and 0.87 for holes, against 0.92. Without silica, both were about twice as far off as predicting no change. Against internal photoemission, the conduction edges of insulators other than silica lay 0.5 eV too low on silicon, on average, and 0.5 eV too high on germanium. Barriers for holes were 0.7 eV too high on average, and Al₂O₃'s and HfO₂'s on silicon 0.9 to 2.3 eV too high. Nine of the alloy channels weren't compared, SiGe among them. The channel's gap, which the barrier for electrons subtracts, is unchecked, as are the density, the permittivity and the bonds.", "properties": {}}, "caveats": ["By our own rule, a cell is partly crystallised if its cations' strongest Bragg peak is over half a perfect crystal's. Glassy ones have 0.15 to 0.4 of it, and some lie between.", "The hybrid's gaps of these glasses can miss those of real films by about 2 eV either way. Silica's is 9.9 eV against a measured 8.9 (Afanas'ev and Stesmans, 2000)."], "quench_ps": 13.8, "partly_crystallised": false, "density_g_cm3": 6.857, "optical_permittivity_zz": 3.782, "gap_ev": {"r2scan": 4.388, "hse06": 5.415, "dielectric_dependent_pbe0": 6.292, "dielectric_dependent_pbe0_with_vibrations": 5.993}, "cations": {"Hf": {"anions_around": 5.889, "median_bond_angstrom": 2.092}, "Y": {"anions_around": 6.722, "median_bond_angstrom": 2.315}}, "largest_force_left_ev_angstrom": 0.045, "structure_from_learned_potential": {"lattice_angstrom": [[11.266, 0.0, 0.0], [0.0, 11.266, 0.0], [0.0, 0.0, 11.266]], "sites_fractional": [["Hf", 0.8827, 0.7945, 0.1032], ["Hf", 0.3867, 0.6517, 0.7908], ["Hf", 0.6348, 0.3268, 0.4241], ["Y", 0.403, 0.8917, 0.5097], ["Y", 0.1952, 0.1338, 0.7274], ["O", 0.1016, 0.0164, 0.2157], ["O", 0.8476, 0.6716, 0.4087], ["Hf", 0.9654, 0.6009, 0.2965], ["O", 0.2341, 0.027, 0.9507], ["O", 0.2617, 0.6223, 0.668], ["O", 0.2066, 0.353, 0.7299], ["O", 0.0904, 0.8165, 0.805], ["O", 0.2401, 0.656, 0.9004], ["Hf", 0.0976, 0.3465, 0.547], ["O", 0.7659, 0.1241, 0.7096], ["O", 0.5178, 0.0314, 0.1137], ["O", 0.2223, 0.7957, 0.0977], ["O", 0.5508, 0.7091, 0.8767], ["Y", 0.2175, 0.3051, 0.0633], ["O", 0.4485, 0.5117, 0.5375], ["Y", 0.4176, 0.0998, 0.9473], ["O", 0.9891, 0.9066, 0.011], ["Hf", 0.2155, 0.8513, 0.9322], ["O", 0.3232, 0.9894, 0.3479], ["Y", 0.3666, 0.3576, 0.6259], ["O", 0.5357, 0.4898, 0.0887], ["Y", 0.9002, 0.9162, 0.8282], ["Y", 0.027, 0.0994, 0.0518], ["O", 0.9751, 0.8121, 0.2662], ["O", 0.3744, 0.8457, 0.8472], ["O", 0.9881, 0.6471, 0.1153], ["O", 0.708, 0.7076, 0.1847], ["O", 0.093, 0.2489, 0.1912], ["O", 0.8829, 0.1349, 0.2008], ["O", 0.1452, 0.6286, 0.293], ["Y", 0.1836, 0.8441, 0.283], ["Y", 0.2964, 0.5943, 0.4229], ["O", 0.5719, 0.0328, 0.8612], ["O", 0.8423, 0.7296, 0.943], ["O", 0.4284, 0.2901, 0.0123], ["Y", 0.882, 0.5634, 0.5627], ["O", 0.831, 0.9743, 0.4399], ["O", 0.9876, 0.5542, 0.8504], ["O", 0.3074, 0.4384, 0.177], ["Hf", 0.7144, 0.6661, 0.8412], ["Hf", 0.4586, 0.3481, 0.1868], ["Y", 0.5656, 0.1444, 0.6839], ["O", 0.8963, 0.3352, 0.9053], ["Hf", 0.103, 0.6411, 0.7479], ["O", 0.2303, 0.2073, 0.5476], ["O", 0.6266, 0.3036, 0.7893], ["Hf", 0.7737, 0.2216, 0.8613], ["O", 0.113, 0.2191, 0.9125], ["O", 0.4507, 0.4857, 0.8106], ["O", 0.2546, 0.9591, 0.6335], ["O", 0.5814, 0.6919, 0.4022], ["O", 0.7117, 0.5078, 0.9237], ["Y", 0.1919, 0.1433, 0.3506], ["Y", 0.9278, 0.3042, 0.2954], ["Y", 0.8922, 0.1222, 0.5648], ["O", 0.3864, 0.1787, 0.7646], ["O", 0.7917, 0.9278, 0.1935], ["O", 0.0344, 0.4804, 0.6562], ["O", 0.7255, 0.845, 0.7794], ["O", 0.0165, 0.7177, 0.6099], ["Hf", 0.5627, 0.4018, 0.926], ["Y", 0.8938, 0.5055, 0.0135], ["Hf", 0.939, 0.9875, 0.3025], ["O", 0.8794, 0.4676, 0.2066], ["O", 0.5577, 0.9486, 0.3741], ["O", 0.076, 0.9641, 0.4325], ["O", 0.9884, 0.4606, 0.4212], ["O", 0.5508, 0.4489, 0.3112], ["O", 0.7288, 0.6243, 0.6724], ["O", 0.0027, 0.9934, 0.6754], ["O", 0.7868, 0.2454, 0.4312], ["O", 0.1149, 0.4475, 0.9988], ["O", 0.5836, 0.2166, 0.2692], ["Hf", 0.5893, 0.6051, 0.5525], ["Hf", 0.1089, 0.8769, 0.5822], ["Hf", 0.5493, 0.8766, 0.7809], ["Y", 0.7172, 0.8287, 0.3558], ["O", 0.839, 0.0774, 0.9513], ["O", 0.7024, 0.47, 0.5061], ["O", 0.2391, 0.4247, 0.48], ["O", 0.2434, 0.7808, 0.4665], ["O", 0.3949, 0.6617, 0.2468], ["O", 0.3483, 0.205, 0.2353], ["Hf", 0.4718, 0.0666, 0.2755], ["Hf", 0.5593, 0.6109, 0.2264], ["O", 0.6732, 0.2579, 0.0093], ["Hf", 0.0542, 0.3735, 0.8226], ["O", 0.5306, 0.9652, 0.631], ["Y", 0.7107, 0.0976, 0.1119], ["Y", 0.2101, 0.5984, 0.1033], ["O", 0.0254, 0.2138, 0.4361], ["O", 0.4878, 0.7332, 0.6498], ["O", 0.0059, 0.2477, 0.6834], ["O", 0.5184, 0.2549, 0.5308]]}, "structure_after_r2scan": {"lattice_angstrom": [[11.134, 0.219, -0.098], [0.219, 11.459, 0.001], [-0.098, 0.001, 11.054]], "sites_fractional": [["Hf", 0.9561, 0.7989, 0.0845], ["Hf", 0.3926, 0.6467, 0.7978], ["Hf", 0.6099, 0.348, 0.4484], ["Y", 0.4228, 0.8808, 0.5069], ["Y", 0.2125, 0.1142, 0.7213], ["O", 0.0958, 0.0103, 0.1991], ["O", 0.842, 0.6729, 0.4067], ["Hf", 0.9751, 0.6013, 0.3062], ["O", 0.2467, 0.0192, 0.9281], ["O", 0.267, 0.5955, 0.67], ["O", 0.191, 0.3127, 0.7137], ["O", 0.1055, 0.8174, 0.7698], ["O", 0.2329, 0.6593, 0.8975], ["Hf", 0.1068, 0.342, 0.5409], ["O", 0.7685, 0.1003, 0.7103], ["O", 0.528, 0.0436, 0.1274], ["O", 0.1658, 0.7978, 0.0859], ["O", 0.5671, 0.6879, 0.8635], ["Y", 0.211, 0.3144, 0.0706], ["O", 0.4702, 0.4945, 0.5568], ["Y", 0.4159, 0.1075, 0.9634], ["O", 0.0092, 0.9174, 0.9606], ["Hf", 0.2058, 0.8534, 0.9192], ["O", 0.3293, 0.9886, 0.3417], ["Y", 0.3764, 0.3611, 0.6625], ["O", 0.5351, 0.4881, 0.0951], ["Y", 0.8928, 0.95, 0.7966], ["Y", 0.0212, 0.1119, 0.0449], ["O", 0.99, 0.8017, 0.2697], ["O", 0.381, 0.8254, 0.8629], ["O", 0.0187, 0.6285, 0.121], ["O", 0.6499, 0.7283, 0.1904], ["O", 0.0768, 0.2529, 0.1848], ["O", 0.8691, 0.1305, 0.1969], ["O", 0.1561, 0.6242, 0.3135], ["Y", 0.1992, 0.8384, 0.2837], ["Y", 0.2928, 0.5895, 0.4594], ["O", 0.5704, 0.0194, 0.8846], ["O", 0.8346, 0.7054, 0.0031], ["O", 0.429, 0.2967, 0.0172], ["Y", 0.8834, 0.5671, 0.5743], ["O", 0.83, 0.9783, 0.4301], ["O", 0.9309, 0.6049, 0.8102], ["O", 0.2966, 0.4439, 0.1823], ["Hf", 0.7478, 0.6637, 0.8476], ["Hf", 0.4528, 0.3553, 0.1938], ["Y", 0.5681, 0.1292, 0.6941], ["O", 0.9114, 0.3299, 0.9393], ["Hf", 0.1013, 0.6354, 0.7458], ["O", 0.2179, 0.1866, 0.5324], ["O", 0.6328, 0.304, 0.7775], ["Hf", 0.7944, 0.2388, 0.8366], ["O", 0.1288, 0.2164, 0.9142], ["O", 0.4429, 0.4753, 0.8248], ["O", 0.2711, 0.9493, 0.6324], ["O", 0.5499, 0.7077, 0.4095], ["O", 0.721, 0.499, 0.9176], ["Y", 0.1828, 0.1336, 0.3423], ["Y", 0.9041, 0.3052, 0.2927], ["Y", 0.8786, 0.1315, 0.5496], ["O", 0.3934, 0.1786, 0.7742], ["O", 0.823, 0.9119, 0.1603], ["O", 0.048, 0.4737, 0.6689], ["O", 0.7366, 0.8433, 0.8149], ["O", 0.0397, 0.7055, 0.5872], ["Hf", 0.5762, 0.398, 0.9342], ["Y", 0.9025, 0.5086, 0.0218], ["Hf", 0.9384, 0.9798, 0.2933], ["O", 0.8785, 0.4776, 0.2119], ["O", 0.5674, 0.9601, 0.3835], ["O", 0.085, 0.9595, 0.4214], ["O", 0.993, 0.4612, 0.4286], ["O", 0.5231, 0.4671, 0.3258], ["O", 0.729, 0.657, 0.6635], ["O", 0.0188, 0.0128, 0.6587], ["O", 0.7664, 0.2593, 0.4353], ["O", 0.112, 0.4578, 0.9647], ["O", 0.5567, 0.2393, 0.2994], ["Hf", 0.5908, 0.6132, 0.5559], ["Hf", 0.1232, 0.8727, 0.5786], ["Hf", 0.5523, 0.8637, 0.8006], ["Y", 0.7118, 0.8224, 0.3419], ["O", 0.8527, 0.0909, 0.9312], ["O", 0.7098, 0.4806, 0.5135], ["O", 0.2507, 0.4125, 0.4903], ["O", 0.2562, 0.7814, 0.4708], ["O", 0.3655, 0.6944, 0.2144], ["O", 0.3348, 0.2032, 0.2182], ["Hf", 0.4749, 0.0801, 0.2881], ["Hf", 0.5278, 0.6239, 0.2257], ["O", 0.6796, 0.2526, 0.9986], ["Hf", 0.0504, 0.3562, 0.8227], ["O", 0.5396, 0.9499, 0.6468], ["Y", 0.7158, 0.0747, 0.0741], ["Y", 0.2148, 0.6056, 0.1049], ["O", 0.0131, 0.2186, 0.4332], ["O", 0.4724, 0.7273, 0.6511], ["O", 0.9308, 0.2703, 0.707], ["O", 0.5107, 0.2529, 0.5529]]}, "run_times": ["r²SCAN and HSE06 on the channel's crystal in our DFT code (8 atoms): 28 s on 16 vCPUs (AMD EPYC).", "melt, quench and vibrations of the glass with PET-MAD, 6 runs (99 atoms): 831 to 927 s each on 4 vCPUs (Intel Xeon).", "r²SCAN relaxation of the glass in our DFT code, 6 runs (99 atoms): 112 to 301 s each on 16 vCPUs (AMD EPYC, Intel Xeon).", "levels of the glass in our DFT code, once with HSE06 and twice with dielectric-dependent PBE0, 6 runs (99 atoms): 342 to 863 s each on 16 vCPUs (AMD EPYC, Intel Xeon).", "melt and quench of the insulator on the channel with PET-MAD, 10 runs (232 atoms): 573 to 1,317 s each on 16 vCPUs (AMD EPYC, Intel Xeon).", "r²SCAN relaxation of the stack in our DFT code, 10 runs (232 atoms): 196 to 885 s each on 16 vCPUs (AMD EPYC, Intel Xeon)."]}